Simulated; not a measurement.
{"formula": "NbV3W2", "space_group": "Cmmm", "property": "orbital make-up of the electronic states", "method": {"name": "r²SCAN, with Löwdin's projections of the states", "program": "our DFT code", "known_error": "In our tests on 61 crystals, our DFT code and VASP agreed within 0.05 eV on a centre and 1 point on a share nine times in ten, but another choice of orbitals often changes a share by 10 to 60% of itself, and typically moves a centre by 0.1 eV, or by 0.3 for an early metal's d and 0.7 for a metal's p."}, "notes": ["Our DFT code projects the states on free atoms' orbitals, made orthogonal by Löwdin's method, and our own script averages over energy, so counts and shares are approximate.", "A shell's centre is the mean energy of the middle 80% of its filled states, over all its element's atoms, and its marks are the means around their 10% and 90% points. Its count includes its share of the bonds, so a formally empty shell has one too.", "Energies are from the Fermi level, and states are counted down to −17 eV. A shell may have gaps between its marks, so its centre is a mean and needn't be a level. Weight in a distant band can pull a mark far out, and the centre too.", "Densities of states are of both spins, and are converged to about 5%, except beside narrow peaks and in dips. Those at the Fermi level are averaged over about 0.1 eV, so beside a steep edge they take in its tail.", "The rest of the states lies in shells that aren't named, such as most elements' outer s, or in no orbital, as between the atoms. Most metals' empty p shells aren't projected on, so their neighbours' counts and shares take in part of that weight.", "These states are calculated without spin–orbit coupling, which would split W 5d."], "structure": {"cell": {"a": 4.356, "b": 13.13, "c": 6.212}, "sites": [["Nb", "4i", 0, 0.1656, 0], ["V", "4k", 0, 0, 0.2552], ["V", "8n", 0, 0.3354, 0.2563], ["W", "2b", 0.5, 0, 0], ["W", "2c", 0.5, 0, 0.5], ["W", "4j", 0, 0.1668, 0.5]], "relaxed_in": "r²SCAN", "starting_structure": "a calculated one from the Alexandria database"}, "values": {"filled_shells": {"Nb 4d": {"electrons_per_atom": 4.4, "centre_eV": -1.87, "lower_mark_eV": -3.8, "upper_mark_eV": -0.4}, "V 3d": {"electrons_per_atom": 3.9, "centre_eV": -1.48, "lower_mark_eV": -3.5, "upper_mark_eV": -0.3}, "W 5d": {"electrons_per_atom": 5.0, "centre_eV": -2.15, "lower_mark_eV": -3.9, "upper_mark_eV": -0.5}}, "states_at_the_fermi_level_per_eV_per_atom": 1.2, "mean_states_per_eV_per_atom_in_ranges_from_the_fermi_level": {"−1.5 to 0 eV": 1.43, "−0.3 to 0 eV": 1.39, "0 to 0.3 eV": 0.86, "0 to 1.5 eV": 0.56}, "shares_at_the_fermi_level_percent": {"V 3d": 53, "W 5d": 20, "Nb 4d": 13, "the rest": 14}, "states_at_the_fermi_level_per_eV_per_atom_of_its_element": {"Nb 4d": 0.93, "V 3d": 1.28, "W 5d": 0.73}}, "ground_state": {"method": "r²SCAN", "program": "our DFT code", "energy_above_hull_meV_per_atom": 62, "magnetic_order": "none"}, "notes_on_the_results": {"notes": ["Within 1.5 eV of the Fermi level the density of states, per eV and atom and averaged over about 0.1 eV, is highest (1.78) at −0.45 eV. It stays above half of that from −2.12 to +0.13 eV, which reaches beyond those 1.5 eV. Within 1.5 eV of the Fermi level it is lowest (0.43) at +0.75 eV."]}, "run_times": {"this_property": ["Our DFT code, r²SCAN single point with density of states (12 atoms, 486 k-points, 2,816-point k-mesh for the density of states): 58 s on 16 vCPUs (Intel Xeon)."]}}